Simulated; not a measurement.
{"formula": "CsInAl2Cl8", "space_group": "R-3", "property": "refractive index and optical absorption", "method": {"name": "r²SCAN+rVV10 by independent particles, moved to HSE06's gap, without excitons, local fields, phonons or spin–orbit coupling", "program": "dft", "known_error": "In our tests on 54 crystals with direct gaps over 1.2 eV, it missed the refractive index measured below the gap by 3% on average, while Abbe numbers were about a quarter too high, and absorption near the edge was often only half the measured."}, "notes": ["The onsets rest on HSE06's gap, which is too narrow in such halides, and leave out excitons, which lower a real edge and so take back part of that error. In our tests on five, that gap lay from 1.5 eV under the measured edge of absorption to 0.3 above it.", "Coordinates of k are in the reciprocal axes of the conventional cell.", "The remaining notes are on the crystal's structure and ground state.", "The gap of a halide in r²SCAN+rVV10 is typically 25 to 35% too narrow, by our tests."], "structure": {"cell": {"a": 6.695, "c": 27.836}, "sites": [["Cs", "3a", 0, 0, 0], ["In", "3b", 0, 0, 0.5], ["Al", "6c", 0, 0, 0.2559], ["Cl", "6c", 0, 0, 0.333], ["Cl", "18f", 0.0047, 0.4011, 0.4367]], "relaxed_in": "r²SCAN+rVV10", "starting_structure": "a calculated one from the Alexandria database"}, "values": {"refractive_index_at_long_wavelengths": 1.71, "electronic_permittivity": 2.93, "refractive_index_at_589_nm": 1.74, "birefringence_at_long_wavelengths": 0.003, "birefringence_at_589_nm": 0.003, "abbe_number": 32, "onset_of_direct_absorption_at_1_per_μm_eV": 5.1, "onset_above_band_gap_eV": 0.03, "onset_of_direct_absorption_at_10_per_μm_eV": 5.47, "direct_absorption_at_589_nm_per_μm": 0, "efficiency_of_an_ideal_solar_cell_0.5_μm_thick_by_direct_absorption_percent": 0.0}, "ground_state": {"method": "r²SCAN+rVV10", "program": "dft", "energy_above_hull_meV_per_atom": 10, "magnetic_order": "none"}, "notes_on_the_results": {"notes": ["Every transition is moved up by 0.62 eV, which makes the least direct gap 5.09 eV, as in HSE06. That is also its band gap, to within 0.02 eV.", "The transition across r²SCAN+rVV10's least direct gap, at the zone-boundary point k = (0, 0, 1.5), is allowed: its Kane energy 2|p|²/m is 1.74 eV, as a mean over polarisations (0.00 across c and 5.2 along c).", "Some polarisation reaches 1 per μm at 5.09 eV, and at 5.42 eV all of them do, a spread of 0.34 eV. By axis, it is first reached at 5.42 eV across c and 5.09 eV along c.", "Up to 12 eV, the mean ε₂, smoothed by 0.1 eV, has peaks of 5.2 at 5.7 eV, 2.1 at 7.6 eV, 3.2 at 9.3 eV and 4.1 at 11.0 eV."]}, "run_times": {"this_property": ["HSE06 single point with band energies (12 atoms, 16 k-points, bands at 3 k-points): 18 s on 16 vCPUs (Intel Xeon).", "r²SCAN+rVV10 single point with independent-particle optics (12 atoms, 49 k-points, 106 bands, k·p interpolation between the k-points): 38 s on 4 vCPUs (Intel Xeon).", "r²SCAN+rVV10 single point with independent-particle optics (12 atoms, 49 k-points, 1 k-point for the optics, 31 empty bands): 41 s on 4 vCPUs (Intel Xeon).", "Together these used 10 vCPU-minutes."]}}